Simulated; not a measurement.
{"formula": "Hf6FeSi2", "space_group": "P-62m", "property": "orbital make-up of the electronic states", "method": {"name": "r²SCAN, with Löwdin's projections of the states", "program": "our DFT code", "known_error": "In our tests on 61 crystals, our DFT code and VASP agreed within 0.05 eV on a centre and 1 point on a share nine times in ten, but another choice of orbitals often changes a share by 10 to 60% of itself, and typically moves a centre by 0.1 eV, or by 0.3 for an early metal's d and 0.7 for a metal's p."}, "notes": ["Our DFT code projects the states on free atoms' orbitals, made orthogonal by Löwdin's method, and our own script averages over energy, so counts and shares are approximate.", "A shell's centre is the mean energy of the middle 80% of its filled states, over all its element's atoms, and its marks are the means around their 10% and 90% points. Its count includes its share of the bonds, so a formally empty shell has one too.", "Energies are from the Fermi level, and states are counted down to −12 eV, or −17 for Hf 5d and Si 3p. A shell may have gaps between its marks, so its centre is a mean and needn't be a level. Weight in a distant band can pull a mark far out, and the centre too.", "Densities of states are of both spins, and are converged to about 5%, except beside narrow peaks and in dips. Those at the Fermi level are averaged over about 0.1 eV, so beside a steep edge they take in its tail.", "The rest of the states lies in shells that aren't named, such as most elements' outer s, or in no orbital, as between the atoms. Most metals' empty p shells aren't projected on, so their neighbours' counts and shares take in part of that weight.", "These states are calculated without spin–orbit coupling, which would split Hf 5d.", "The remaining notes are on the crystal's structure and ground state.", "r²SCAN puts the magnetic metals Cr, Fe and Co too low in energy beside many of their compounds, so one that has been made can seem unstable, most of all where that element is among its competing phases.", "r²SCAN can give a metal moments that are too large, or that the real one lacks, and can choose the wrong order."], "structure": {"cell": {"a": 7.384, "c": 3.555}, "sites": [["Hf", "3f", 0.4079, 0, 0], ["Hf", "3g", 0.7483, 0, 0.5], ["Fe", "1a", 0, 0, 0], ["Si", "2d", "1/3", "2/3", 0.5]], "relaxed_in": "r²SCAN", "starting_structure": "a calculated one from the Alexandria database"}, "values": {"filled_shells": {"Hf 5d": {"electrons_per_atom": 3.1, "centre_eV": -1.87, "lower_mark_eV": -4.8, "upper_mark_eV": -0.3}, "Fe 3d": {"electrons_per_atom": 6.8, "centre_eV": -2.33, "lower_mark_eV": -3.4, "upper_mark_eV": -0.9}, "Si 3p": {"electrons_per_atom": 3.1, "centre_eV": -2.87, "lower_mark_eV": -5.0, "upper_mark_eV": -1.0}}, "states_at_the_fermi_level_per_eV_per_atom": 0.76, "mean_states_per_eV_per_atom_in_ranges_from_the_fermi_level": {"−1.5 to 0 eV": 0.94, "−0.3 to 0 eV": 0.8, "0 to 0.3 eV": 0.84, "0 to 1.5 eV": 0.59}, "shares_at_the_fermi_level_percent": {"Hf 5d": 73, "Fe 3d": 13, "Si 3p": 5, "the rest": 9}, "states_at_the_fermi_level_per_eV_per_atom_of_its_element": {"Hf 5d": 0.83, "Fe 3d": 0.89, "Si 3p": 0.17}}, "ground_state": {"method": "r²SCAN", "program": "our DFT code", "energy_above_hull_meV_per_atom": 109, "magnetic_order": "ferromagnetic"}, "notes_on_the_results": {"notes": ["Within 1.5 eV of the Fermi level the density of states, per eV and atom and averaged over about 0.1 eV, is highest (1.40) at the lower end of that range. Within 1.5 eV of the Fermi level it is lowest (0.43) at +1.25 eV."]}, "run_times": {"this_property": ["Our DFT code, r²SCAN single point with density of states, 2 runs (9 atoms, 2,299-point k-mesh for the density of states, spin-polarised): 1.7 min (360 k-points) and 2.2 min (1,215 k-points) on 16 vCPUs (AMD EPYC)."]}}